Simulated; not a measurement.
{"title": "Electromigration: the electrons' wind on dissolved Mn as it jumps into a vacancy of W", "method": "Plane-wave PAW DFT, at 570 eV with a Fermi–Dirac smearing of 0.1 eV and no spin–orbit coupling, in a cell of 64 sites at the cold lattice. r²SCAN relaxed this named jump's ends, from shaken starts, and its path, by a nudged elastic band of five images, and searched its start and top for lower electronic states. Other routes through the crystal weren't searched here. On a spline through that band, and with no further relaxation, 15 images (half of them by symmetry) gave self-consistent Hamiltonians on 5×5×5 k-points, which the program projected on s, p and d orbitals on 2×2×2. The highest energy is that of a parabola through the top three. The wind is from our own script, and not from that program. It sets each Hamiltonian into the infinite crystal, solves for the scattered waves at the Fermi level (broadened by 0.06 eV) to all orders, fills them as a current would with one relaxation time for all, in both spins, and sums their work on the atom and its yielding neighbours. Between images it interpolates the Hamiltonians by a cubic, and takes more points of that wherever the force peaks. PBEsol and RPBE take the same path, scaled to each one's own volume of the crystal, and start from the same spin state. This is a jump in the bulk, whereas atoms in a thin line mostly move along its boundaries and faces.", "our tests": "From cells of 64 sites to ones of 108 or 125, r²SCAN's K changed by 1 to 11% for the own atoms of Al, Cu and Mo, by 9 µΩ·cm (over half of a value near zero) for Rh's, and by 40% for Ni in NiAl. From about 100 sites to twice as many, it changed by 7% for that jump and by 4% for one of Al in CuAl2. Twice as many images changed it by 2% or less for Mn in Cu and Nb in Al3Nb, by 3 and 12 µΩ·cm (17% and nearly all, of values near zero) for Ir in IrAl and Rh in RhSi, and by 6 to 48% for Co in Cu, Rh, Ir, W and Co2Si, whose electronic state seems to switch on the way. A band of 11 images changed it by at most 5% in five crooked jumps, and twice the broadening raised Mo's by 11%. On unrelaxed jumps in PBEsol, a rough second route through the program's own linear response gave the force at the top within about 15% in Cu and Al and 35% in Mo. The single relaxation time is untested, and matters most where electrons and holes nearly cancel.", "lab check": "This method missed its lab check. Against 14 firmly measured effective charges times resistivities, nearly all in noble or simple metals, the main method had the wrong sign in 1 (sodium, whose cold cell distorted), and erred by a factor of 1.7 on average, with a wrong sign counted as tenfold. Against 14 less certain ones it had the wrong sign in 4, and the factor was 3.3. In transition metals its sign was wrong in 3 of 4. Most measurements include the direct force, and laboratories differ severalfold. We found none for Ru, Mo, Rh, Ir, W or a compound.", "host": {"formula": "W", "structure": "bcc", "space group": "Im-3m (229)", "a, b and c in r²SCAN, Å": [3.169, 3.169, 3.169]}, "jump": {"sites": "from the W site to another", "length, Å": 2.74, "in units of a, b and c": [0.5, 0.5, 0.5]}, "result": {"about": "K is the current's work over the whole jump, divided by the jump's length, the charge e and the current density. It's negative where the atom is pushed along the electrons' flow, towards the anode, and K over the metal's resistivity is the wind's part of this jump's effective charge Z*. The field's direct force isn't in it. An element's measured Z* combines all the jumps that carry it through the crystal, and a solute's also has the flow of vacancies around it.", "the wind's coefficient K, in µΩ·cm, for a current along the jump": {"r²SCAN": -98, "PBEsol": -116, "RPBE": -120}, "K with the Fermi level 0.05 eV lower and higher, in r²SCAN": [-104, -89], "direction": "As calculated, with the current along the jump, the wind pushes it along the electrons' flow in each method, and their range is 20% of their mean. K's real sign may be the opposite, since this method often had the wrong sign against the few, uncertain measurements in transition metals.", "the size of its mean force at 10 MA/cm², in r²SCAN, eV/µm": 0.098, "the highest energy over the start, with no current, eV": {"r²SCAN": 1.09, "PBEsol": 1.09, "RPBE": 0.99}, "rates": {"about": "The common logarithm of (kT/h) exp(−E/kT), per second, for this jump once the vacancy is there, with the highest energy as E. The prefactor is assumed, so it may be a power of ten or two off. In our tests, larger cells changed such barriers by up to 7%, or by up to about 2.5 powers of ten at 105 °C.", "105 °C": {"r²SCAN": -1.6, "PBEsol": -1.6, "RPBE": -0.3}, "400 °C": {"r²SCAN": 5.0, "PBEsol": 5.0, "RPBE": 5.7}}}, "along the path, in r²SCAN": {"the atom's progress along the jump at each image, Å": [0.09, 0.27, 0.45, 0.64, 0.82, 1.0, 1.19, 1.37, 1.56, 1.74, 1.93, 2.11, 2.29, 2.47, 2.65], "energy at each image, eV": [0.0, 0.07, 0.25, 0.49, 0.74, 0.93, 1.05, 1.09, 1.05, 0.93, 0.74, 0.49, 0.25, 0.07, 0.0], "K in each stretch between images, µΩ·cm": [-63, -133, -167, -152, -102, -67, -57, -57, -66, -103, -152, -167, -133, -63], "its nearest atoms in r²SCAN, Å": {"at the start": ["3 W at 2.73", "3 W at 2.76", "1 W at 2.84", "3 W at 3.07", "3 W at 3.20"], "at the top": ["6 W at 2.67"]}, "its moment at each image, μB": [3.2, 3.3, 3.4, 3.5, 3.5, 3.5, 3.5, 3.5, 3.5, 3.5, 3.5, 3.5, 3.4, 3.3, 3.2], "the whole defect's resistivity, µΩ·cm per at.%": {"by our script, with Ziman's formula, along the jump": {"at the start": 14.7, "at the middle image": 17.8}}}, "series": ["The electrons' wind on dissolved Mn in conductors for wiring", "The electrons' wind on atoms that jump 2.74 Å into a vacancy of W"], "structures, in r²SCAN": {"crystal": {"primitive vectors, Å": [[-1.5845, 1.5845, 1.5845], [1.5845, -1.5845, 1.5845], [1.5845, 1.5845, -1.5845]], "atoms, Å": ["W 0 0 0"], "supercell, in primitive vectors": [[4, 0, 0], [0, 4, 0], [0, 0, 4]]}, "the jump's two sites, Å": [[0.0, 0.0, 0.0], [1.5845, 1.5845, 1.5845]], "the atom and its nearest at the start, from its first site": ["Mn 0.054 0.054 0.054", "W -1.581 1.596 1.595", "W 1.596 1.596 -1.582", "W 1.596 -1.582 1.596", "W 1.587 -1.57 -1.57", "W -1.571 -1.569 1.588", "W -1.571 1.588 -1.571", "W -1.589 -1.589 -1.588", "W 3.126 0.02 0.021", "W 0.02 0.02 3.126", "W 0.019 3.128 0.019", "W -3.144 -0.004 -0.004", "W -0.004 -3.145 -0.003", "W -0.004 -0.004 -3.144", "W 3.146 3.145 0.011", "W 0.011 3.146 3.146", "W 3.148 0.01 3.148"], "the atom and its nearest at the top, from its first site": ["Mn 0.792 0.792 0.792", "W 1.606 1.607 -1.616", "W 3.201 -0.022 -0.021", "W -1.617 1.607 1.605", "W -0.021 -0.022 3.201", "W 1.608 -1.617 1.607", "W -0.023 3.202 -0.023", "W -1.539 -1.538 1.565", "W 3.124 3.123 0.02", "W 0.02 3.123 3.123", "W 1.564 -1.539 -1.539", "W 3.124 0.021 3.125", "W -1.54 1.564 -1.54", "W 1.587 4.729 1.586", "W -0.002 -3.145 -0.001", "W -3.146 -0.002 -0.002", "W 4.73 1.586 1.586", "W 1.587 1.587 4.73", "W -0.002 -0.002 -3.146", "W 3.165 3.166 3.164", "W -1.58 -1.581 -1.58"]}, "run_times": ["r²SCAN relaxation of the perfect crystal (1 atoms): 5 s on 8 vCPUs (AMD EPYC).", "r²SCAN relaxations and nudged elastic band in the DFT code (63 atoms): 5,055 s on 16 vCPUs (AMD EPYC).", "r²SCAN single points along a jump, with their models in local orbitals, in the DFT code (63 atoms): 2,608 s on 16 vCPUs (AMD EPYC).", "PBEsol stresses of the perfect crystal, for its volume, in the DFT code (1 atoms): 7 s on 8 vCPUs (AMD EPYC).", "PBEsol single points along a jump, with their models in local orbitals, in the DFT code (63 atoms): 12,039 s on 16 vCPUs (Intel Xeon).", "RPBE stresses of the perfect crystal, for its volume, in the DFT code (1 atoms): 7 s on 8 vCPUs (AMD EPYC).", "RPBE single points along a jump, with their models in local orbitals, in the DFT code (63 atoms): 2,446 s on 16 vCPUs (Intel Xeon 6975P-C).", "r²SCAN residual resistivity in the DFT code (63 atoms): 241 s on 16 vCPUs (AMD EPYC)."]}